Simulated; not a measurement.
{"material": "amorphous Zr₅₅Ta₂₅Si₂₀", "nominal_atomic_percent": {"Si": 20.0, "Ta": 25.0, "Zr": 55.0}, "how_its_cells_were_made": "The learned potential PET-MAD-S 1.6 cooled 6 melts of about 100 atoms (starting temperature 2700 to 3000 K) at 30 to 33 K/ps, with its pressure corrected to DFT's, to 45% of their starting temperature, and then to 300 K in a few ps. VASP, in r²SCAN at one k-point, without spin, then relaxed each glass's atoms and volume at 0 K. So fast a quench leaves more disorder than a real glass has, and the composition may really crystallise or unmix.", "cell": "Number 3 of 6. One cell's values scatter about the glass's.", "atoms_in_the_cell": {"Si": 20, "Ta": 24, "Zr": 54}, "structure": {"method": "A learned potential's quench, relaxed in r²SCAN by VASP.", "cubic_cell_side_angstrom": 12.541, "positions_angstrom": {"Si": [[4.72, 5.9, 0.4], [4.92, 8.75, 8.27], [2.1, 11.75, 10.61], [6.85, 9.59, 10.04], [6.4, 2.35, 11.92], [1.21, 7.4, 7.3], [9.14, 8.31, 1.48], [2.41, 10.65, 1.38], [9.8, 11.72, 7.46], [10.76, 3.36, 6.46], [10.01, 9.69, 12.27], [10.08, 5.41, 12.44], [5.26, 8.24, 3.61], [10.28, 3.37, 2.49], [2.22, 3.24, 11.68], [5.32, 11.86, 5.05], [9.1, 6.6, 5.07], [6.01, 5.05, 2.36], [6.61, 3.44, 6.56], [7.03, 5.79, 9.8]], "Ta": [[4.63, 11.1, 9.58], [11.2, 5.07, 4.61], [9.87, 12.19, 11.88], [4.61, 4.42, 10.61], [1.13, 12.27, 5.92], [4.14, 3.11, 7.92], [1.93, 1.67, 3.25], [11.8, 1.2, 7.57], [6.6, 1.5, 4.46], [9.17, 1.04, 3.48], [0.88, 6.74, 4.75], [1.73, 3.43, 9.17], [9.65, 0.72, 9.47], [1.31, 8.41, 2.39], [7.95, 8.59, 3.72], [8.62, 3.7, 4.62], [3.51, 1.06, 5.5], [8.77, 4.93, 7.16], [1.6, 4.24, 3.7], [6.6, 7.43, 1.51], [7.21, 10.93, 7.9], [3.76, 10.92, 6.89], [10.46, 3.19, 9.09], [11.04, 11.82, 5.2]], "Zr": [[2.32, 0.65, 8.29], [2.71, 6.36, 9.3], [8.75, 1.62, 6.77], [9.56, 2.67, 12.0], [12.29, 5.17, 7.85], [9.91, 10.8, 2.37], [3.52, 6.21, 2.94], [4.62, 3.54, 4.4], [3.54, 7.83, 5.86], [4.04, 8.56, 1.16], [8.42, 7.56, 11.49], [5.38, 5.83, 7.77], [8.89, 5.77, 2.36], [11.05, 8.07, 3.63], [12.47, 10.82, 12.34], [7.24, 3.11, 9.33], [11.0, 7.39, 6.94], [1.99, 0.69, 0.55], [12.3, 5.74, 1.99], [6.45, 6.09, 4.87], [12.46, 7.88, 9.8], [2.12, 5.99, 12.45], [3.24, 10.28, 4.02], [1.24, 2.88, 6.25], [7.11, 12.47, 10.52], [8.06, 11.59, 5.09], [4.09, 1.46, 10.61], [0.51, 11.49, 3.04], [2.25, 9.53, 8.68], [4.13, 3.26, 1.1], [7.34, 10.01, 0.11], [11.36, 0.82, 1.41], [2.21, 9.05, 11.58], [4.36, 0.45, 2.53], [12.48, 1.37, 10.79], [2.79, 5.15, 6.39], [7.41, 2.87, 2.01], [11.71, 1.96, 4.39], [9.52, 9.45, 6.15], [5.16, 7.6, 10.86], [4.57, 11.43, 12.44], [7.71, 7.75, 8.02], [12.31, 4.68, 11.06], [0.41, 3.23, 1.19], [12.2, 11.16, 8.73], [9.8, 5.87, 9.72], [9.52, 9.93, 9.63], [0.54, 9.53, 5.63], [11.61, 7.69, 0.28], [5.69, 0.74, 7.55], [7.18, 4.92, 12.3], [6.09, 9.37, 5.82], [6.16, 10.68, 2.75], [7.6, 0.25, 1.16]]}}, "density": {"method": "The volume that VASP's r²SCAN gave after the learned potential's quench.", "known_error": "Against 31 measured amorphous metals it was 3% high on average, and its root-mean-square error in a change was 9%.", "g_per_cm3": 8.28}, "resistivity": {"method": "Calculated by the Kubo–Greenwood formula, in r²SCAN without spin, by our plane-wave PAW DFT code, at 500 eV on a shifted 3×3×3 mesh. The formula's delta function is broadened to a half-width of 0.1 eV at 1/e of its height. The conductivity is averaged over the axes. The structure is VASP's relaxed one, with no thermal motion, so the temperature enters only by the Fermi function. Spin–orbit coupling, localisation beyond the cell, and a real sample's impurities, voids and surfaces are left out.", "known_error": "It narrowly missed our bar on 93 measured amorphous metals with under 40% of Mn, Fe and Co. It was about 10% low on average, and the root-mean-square error of the logarithm was 26% (32% among films), against 53% for one constant. By a split made afterwards, the 71 that are based on transition metals give 21% against 28%, with 83% of clearly different pairs in the right order, where our bar is 85%. All ten that measure over 300 µΩ cm came out at 0.4 to 0.7 of that. Only one of the 93 held nitrogen, and none was a boride or phosphide of an early transition metal.", "at_300_k_microohm_cm": 182.0, "at_other_broadenings_microohm_cm": {"0.05 eV": 185.0, "0.2 eV": 177.0, "0.4 eV": 167.0}, "notes_on_the_results": {"cautions": ["Among the checked alloys that were calculated at 100 to 200 µΩ cm, one constant did as well as this method (22%), so a small difference from another such alloy may not be real."]}}, "density_of_states": {"method": "Our sums over the same levels, in r²SCAN without spin, by our plane-wave PAW DFT code, each broadened by exp(−x²/s²) with s = 0.15 eV, and counting both spins.", "known_error": "It wasn't checked against measurements. A measured Sommerfeld coefficient is larger than the bare one, by the electrons' coupling to vibrations and spins.", "at_the_fermi_level_per_ev_and_atom": 0.84}, "run_times": ["r²SCAN ground state and Kubo–Greenwood sums in our DFT code (98 atoms): 304 s on 16 vCPUs (AMD EPYC)."]}